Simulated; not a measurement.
{"property": "core-level binding energies and their shifts (XPS)", "surface": "bare Cu(111)", "species": "InMe3 (trimethylindium), adsorbed whole. Its In is bonded to 3 Cu of the surface, in a hollow with an atom of the next layer beneath it.", "structure_from": "r²SCAN+rVV10 in our DFT code relaxed it, after a search with a learned potential. It's the lowest structure found in which the adsorbate stays whole, but the search also met a lower product of a reaction. In that functional it lies at -1.14 eV from the clean slab and the free adsorbate.", "series": ["Core levels after adsorption of compounds of In on bare Cu(111), changing the ligands", "Core levels after adsorption of the compounds MMe3 on bare Cu(111), changing the central atom M", "Core levels after adsorption of InMe3 on the close-packed faces of bare metals, changing the metal", "Core levels after adsorption of InMe3 on bare Cu, changing the face", "Core levels after adsorption of InMe3 on the metals, nitrides and oxides that meet in selective deposition, changing the surface"], "slab": "The slab was cut from the bulk crystal, with 4 atomic layers. The lowest 2 are held at the bulk's places. Here its cell has 64 Cu, In, 3 C and 9 H in all, on 0.88 nm², which makes 1.14 of the added species per nm².", "definition": "A binding energy is the energy that takes one electron out of that atom's core shell, with the other electrons relaxed and the nuclei held, as in the main line of an X-ray photoelectron spectrum (XPS). It counts from the Fermi level. For a shift from a gas, the clean face's work function is added. A shift is this line less the other, so that a positive one is a higher binding energy. Its initial-state part is the change in the depth of the shell's Kohn–Sham level without a hole, and its final-state part is the rest, which is negative where the hole is better screened. Satellites, multiplets and vibrations are left out.", "method": "Plane-wave PAW DFT in VASP 6.6.1, in r²SCAN, RPBE and PBEsol, all on that one structure, with a cutoff of 450 eV, real-space projectors, Gaussian smearing of 0.15 eV, a shifted 4×4 mesh, and the Coulomb kernel cut off across the vacuum. The PAW files are Cu, In_d, C and H. Each energy is the difference of two self-consistent total energies, with and without the hole (ΔSCF). The hole is spherical and has no spin, and the rest of the core is frozen. The runs have no spin. The electron goes to the Fermi level. Our own classical correction, for a charge and its mirror image with the calculated dipole, takes out the repulsion of the hole's periodic images. Charges are Bader's, from critic2, and count the hole's own. They're only a rough guide to a shift, since a hole makes its atom's basin swell, and the border between two atoms of one element moves easily. So a species' gain of Bader electrons overstates what the hole draws from the slab, most of all where its atom is bonded to the surface. A bond here is a distance within about 0.4 Å of the sum of two covalent radii.", "scale": "The calculation gives only differences, so each functional is made to match one measured line of each element, which no shift depends on: In 3d5/2 at 443.9 eV from the Fermi level in indium (as given by the X-Ray Data Booklet); C 1s at 290.84 eV in CH4 gas (as given by Wang and Chong, 2025); Cu 2p3/2 at 932.7 eV from the Fermi level in copper (as given by the X-Ray Data Booklet).", "known_errors": "Our lab check was on faces of metals, clean and with atoms or small molecules. r²SCAN missed 19 measured shifts of the substrate's own top atoms by 0.07 eV on average, or 20% of their mean size (RPBE by 0.06 eV and PBEsol by 0.06 eV), and by 0.1 at most, and had the right sign in 15 of the 15 of 0.2 eV or more. It missed 34 binding energies by 0.20 eV on average, or 0.05% (RPBE by 0.26 eV and PBEsol by 0.27 eV), and by 0.7 at most. In a change of those from one species or surface to another it missed by 0.29 eV, or 23% of the changes' mean size. That met our own marks. It had no case like this one, with such a species on this sort of substrate, so these values' errors may be larger. The scale of In is set in a metallic crystal, and carries over to other materials less well. On such scales r²SCAN's binding energies of gases were off from measurements by -0.1 to +0.1 eV for Sn, -1.2 to -0.3 eV for Ti, -1.1 to -0.3 eV for Cr, +0.3 to +0.4 eV for Fe and +0.2 to +0.9 eV for Co (at most 0.3%), and no other element was tested. A distance between such a line and another element's has that error too, and shifts between like compounds should be surer. On the molecules by which we chose the PAW files, r²SCAN's shifts differed on average from those of all-electron PySCF, whose whole core relaxes, by 0.04 eV for In (2%; 3 molecules; 0.08 eV in the final-state part alone), 0.05 eV for C (1%; 10 molecules; 0.03 eV in the final-state part alone) and 0.09 eV for Cu (16%; 3 molecules; 0.10 eV in the final-state part alone). In tests on Al, Cu or Ru, a line moved by 0.02 eV on average and 0.07 at most with the holes twice as far apart, at the same coverage (6 holes, in PBEsol); by 0.01 eV on average and 0.02 at most with a finer k-mesh (6 holes, in PBEsol); by 0.04 eV on average and 0.14 at most with a cutoff of 600 eV and exact projectors (6 holes, in r²SCAN). At the top of a tall species the holes' distance moved one by 0.11 eV. No thicker slab of a metal was tested. No shift of a surface species from a free molecule was checked against measurements, and such a one also has the error of the face's vacuum level. The lines are for this coverage, and include the field of the species in the other cells. In three PBEsol tests outside metals, a quarter of the coverage moved a line by 0.14 to 0.37 eV, or 14 to 27% of the species' change to the vacuum level. A line also depends on its structure: bonds 0.02 Å shorter moved one molecule's Hf 4f by 0.22 eV.", "substrate": {"about": "Its own lines are of a hole in a supercell of 64 atoms of the bulk crystal, at the slab's calculated lattice. The scales' crystals have lattices of their own, so even a pure metal's line can differ a little from the one that sets its scale.", "binding_energy_eV": {"Cu 2p3/2": {"r²SCAN": 932.8, "RPBE": 932.81, "PBEsol": 932.81}}, "clean_face's_work_function_eV": {"r²SCAN": 4.85, "RPBE": 4.61, "PBEsol": 4.92}, "work_function_with_the_species_in_r²SCAN_eV": 4.72}, "lines": [{"line": "In 3d5/2", "atom": "In1", "which_is": "In in InMe3, bonded to 3 C, and to 3 Cu of the surface", "atoms_like_it_with_itself": 1, "bond_lengths_ang": {"C": [2.21, 2.22, 2.22], "surface Cu": [2.81, 2.82, 2.82]}, "height_over_the_clean_face's_outermost_heavy_atom_ang": 2.4, "binding_energy_eV": {"r²SCAN": 443.03, "RPBE": 443.09, "PBEsol": 443.07}, "shifts": [{"from": "free InMe3's In bonded to 3 C", "eV": {"r²SCAN": -2.61, "RPBE": -2.7, "PBEsol": -2.52}, "initial-state_part_in_r²SCAN_eV": 0.14, "final-state_part_in_r²SCAN_eV": -2.75}], "in_r²SCAN": {"bader_charge_without_and_with_the_hole_e": [1.05, 1.22], "species'_gain_of_bader_electrons_with_the_hole": 0.7, "correction_for_the_hole's_images_already_included_eV": -0.02}}, {"line": "C 1s", "atom": "C2", "which_is": "C in InMe3, bonded to 3 H and In", "atoms_like_it_with_itself": 3, "bond_lengths_ang": {"H": [1.09, 1.09, 1.1], "In": [2.22]}, "height_over_the_clean_face's_outermost_heavy_atom_ang": 3.0, "binding_energy_eV": {"r²SCAN": 282.58, "RPBE": 282.68, "PBEsol": 282.68}, "shifts": [{"from": "free InMe3's C bonded to 3 H and In", "eV": {"r²SCAN": -1.92, "RPBE": -2.04, "PBEsol": -1.87}, "initial-state_part_in_r²SCAN_eV": 0.45, "final-state_part_in_r²SCAN_eV": -2.37}], "in_r²SCAN": {"bader_charge_without_and_with_the_hole_e": [-0.43, -1.22], "species'_gain_of_bader_electrons_with_the_hole": 0.47, "correction_for_the_hole's_images_already_included_eV": -0.07}}, {"line": "Cu 2p3/2", "atom": "Cu3", "which_is": "surface Cu bonded to 9 Cu, and to In of the species", "atoms_like_it_with_itself": 3, "bond_lengths_ang": {"Cu": "2.50 to 2.53", "species In": [2.82]}, "height_over_the_clean_face's_outermost_heavy_atom_ang": 0.0, "binding_energy_eV": {"r²SCAN": 932.64, "RPBE": 932.64, "PBEsol": 932.63}, "shifts": [{"from": "the substrate's own line", "eV": {"r²SCAN": -0.16, "RPBE": -0.17, "PBEsol": -0.18}, "initial-state_part_in_r²SCAN_eV": -0.23, "final-state_part_in_r²SCAN_eV": 0.07}], "in_r²SCAN": {"bader_charge_without_and_with_the_hole_e": [-0.02, 0.48], "correction_for_the_hole's_images_already_included_eV": 0.0}}], "agreement_of_the_functionals": {"shifts_whose_sign_they_agree_on": 3, "shifts_whose_sign_they_disagree_on": 0, "their_mean_span": "0.13 eV, or 8% of the shifts' mean size"}, "clean_face's_top_atoms'_binding_energies_in_r²SCAN_eV": ["Cu bonded to 9 Cu, 0.0 Å deep: 932.48", "Cu bonded to 12 Cu, 2.0 Å deep: 932.77"], "structure": {"about": "In Å, with z along the outward normal. The atoms with lines are numbered, and the rest of the species and the slab's nearest atoms follow.", "cell_ang": [[10.07, 0.0, 0.0], [-5.035, 8.721, 0.0], [0.0, 0.0, 21.0]], "atoms": ["In1 0.00 0.00 0.00", "C2 -1.87 -1.06 0.53", "Cu3 -0.03 1.47 -2.40", "C -0.04 2.15 0.53", "H -0.94 2.67 0.20", "H 0.84 2.71 0.19", "H -0.03 2.14 1.62", "H -1.85 -1.06 1.63", "H -1.90 -2.10 0.20", "H -2.77 -0.54 0.21", "C 1.84 -1.05 0.61", "H 2.75 -0.54 0.29", "H 1.81 -1.05 1.70", "H 1.88 -2.09 0.27", "Cu -1.27 2.18 -4.46", "Cu -0.02 0.00 -4.45", "Cu 1.24 2.18 -4.46", "Cu -1.29 3.65 -2.44", "Cu 1.24 3.65 -2.44", "Cu 1.24 -0.72 -2.42", "Cu 2.50 1.46 -2.43", "Cu -1.29 -0.72 -2.40", "Cu -2.55 1.47 -2.44", "Cu 2.48 5.81 -2.44", "Cu -3.81 -0.72 -2.44", "Cu -2.54 5.82 -2.44", "Cu 3.76 -0.72 -2.44", "Cu -5.06 5.81 -2.43", "Cu -0.02 4.36 -4.46", "Cu -2.53 0.00 -4.46", "Cu 2.50 0.00 -4.46"]}, "run_times": ["the ground state of a slab in VASP, in PBEsol and then RPBE and then r²SCAN (77 atoms): 3,193 s on 16 vCPUs (Intel Xeon).", "a core hole of a slab in VASP, in PBEsol and then RPBE and then r²SCAN, 3 runs (77 atoms): 1,486 to 2,664 s each on 16 vCPUs (AMD EPYC, Intel Xeon)."]}